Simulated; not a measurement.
{"formula": "VRuIr2", "space_group": "Ama2", "property": "Bader charges", "method": {"name": "r²SCAN, with Bader's analysis of the density", "program": "our DFT code", "known_error": "In our tests on over 100 crystals, our DFT code's and VASP's mean charges of an element differed by 0.01 e in the median, and by about 0.3 e at most, in perchlorates, where our DFT code's match a calculation with all the electrons."}, "notes": ["Sites are numbered by element in the order of the structure's list, and are given only where an element's atoms differ by 0.05 e or more.", "A Bader charge is not an oxidation state: in a salt it's usually smaller, and in an alloy it also counts how the atoms share the space.", "Our own script averages the atoms' charges, and gives any maximum of the density on a bond between two like atoms of a non-metal or metalloid to those atoms.", "Electrons between the atoms, as in an electride, count as an atom's unless the density has a maximum there.", "The values leave out spin–orbit coupling."], "values": {"mean_charges_e": {"V": 1.31, "Ru": -0.13, "Ir": -0.59}, "charges_of_unlike_sites_e": {"Ir1": -0.64, "Ir2": -0.54}, "mean_basin_volumes_Å3": {"V": 8.6, "Ru": 14.1, "Ir": 16.0}}, "structure": {"cell": {"a": 4.296, "b": 9.37, "c": 5.427}, "sites": [["V", "4b", 0.25, 0.1654, 0], ["Ru", "4b", 0.25, 0.4169, 0.2556], ["Ir", "4b", 0.25, 0.1679, 0.5014], ["Ir", "4b", 0.25, 0.4166, 0.7485]], "relaxed_in": "r²SCAN", "starting_structure": "a calculated one from the Open Quantum Materials Database"}, "ground_state": {"method": "r²SCAN", "program": "our DFT code", "energy_above_hull_meV_per_atom": 0, "magnetic_order": "none"}, "run_times": {"this_property": ["Our DFT code, r²SCAN single point with Bader charges (8 atoms, 864 k-points): 78 s on 4 vCPUs (Intel Xeon)."]}}